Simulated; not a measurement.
{"formula": "Ca4Mg3Ga", "space_group": "P4/mmm", "property": "electric field gradients and quadrupole couplings", "method": {"name": "r²SCAN", "program": "dft", "known_error": "In our tests on 74 crystals, 83 quadrupole couplings of various elements lay typically 10% from the measured ones, and within 25% four times in five, though small ones can be far off."}, "notes": ["The gradients are for atoms at rest. Vzz is the tensor's principal value of largest size. A coupling is the size of eQVzz/h, for the isotope's tabulated quadrupole moment Q (Stone, IAEA, INDC(NDS)-0833, 2021). A site's number counts its element's sites in the structure's order."], "caution": "Some of these results are doubtful; see the notes after them.", "structure": {"cell": {"a": 3.829, "c": 15.986}, "sites": [["Ca", "2g", 0, 0, 0.1303], ["Ca", "2g", 0, 0, 0.3928], ["Mg", "1c", 0.5, 0.5, 0], ["Mg", "2h", 0.5, 0.5, 0.2602], ["Ga", "1d", 0.5, 0.5, 0.5]], "relaxed_in": "r²SCAN", "starting_structure": "a calculated one from the Alexandria database"}, "values": {"sites": {"Ca1": {"Vzz_1e21_V_per_m2": -0.37, "asymmetry": 0.0, "isotope": "43Ca", "quadrupole_coupling_size_MHz": 0.36, "highest_NQR_line_MHz": 0.077}, "Ca2": {"Vzz_1e21_V_per_m2": 0.34, "asymmetry": 0.0, "isotope": "43Ca", "quadrupole_coupling_size_MHz": 0.331, "highest_NQR_line_MHz": 0.071}, "Mg1": {"Vzz_1e21_V_per_m2": -0.02}, "Mg2": {"Vzz_1e21_V_per_m2": 0.18, "asymmetry": 0.0, "isotope": "25Mg", "quadrupole_coupling_size_MHz": 0.881, "highest_NQR_line_MHz": 0.264}, "Ga": {"Vzz_1e21_V_per_m2": -1.79, "asymmetry": 0.0, "Vzz_axis": "along c", "isotope": "69Ga", "quadrupole_coupling_size_MHz": 7.4, "highest_NQR_line_MHz": 3.7}}}, "ground_state": {"method": "r²SCAN", "program": "dft", "energy_above_hull_meV_per_atom": 52, "magnetic_order": "none"}, "notes_on_the_results": {"notes": ["By Löwdin's projections, Ga's p orbital along the axis of Vzz holds 1.03 electrons, and the two across it 0.81 each on average. These counts move charge from anions to cations, so they compare only between sites with like neighbours, and to about 0.03 electron. In our tests such counts followed large changes of a gradient, but not always those of about 10%.", "At Ca1, Ca2, Mg1 and Mg2, a coarser mesh of k-points may change the gradient by up to a quarter, or by 0.04 × 10²¹ V/m² where it is small.", "At Mg1 the asymmetry comes out as 0.00, and 25Mg's coupling and highest NQR line as 0.113 and 0.034 MHz. Only Vzz is given as a value, and it shows only that the gradient is near zero, since in a metal so small a one may be mostly the k-mesh's noise."]}, "run_times": {"this_property": ["r²SCAN single point with electric field gradients (8 atoms, 1,734 k-points): 10 s on 16 vCPUs (AMD EPYC).", "r²SCAN single point with electric field gradients (8 atoms, 864 k-points): 27 s on 4 vCPUs (AMD EPYC).", "r²SCAN single point (8 atoms, 392 k-points): 22 s on 4 vCPUs (AMD EPYC).", "Together these used 5.9 vCPU-minutes."]}}